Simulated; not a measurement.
{"material": "amorphous SiO₂/largely crystalline HfO₂ with an oxide layer of 75% Na and 25% In", "family": "dipole layers between amorphous silica and largely crystalline hafnia", "design": {"dopant": "In", "codopant": "Na", "share": 75}, "added_cations_1e14_per_cm2": {"In": 1.81, "Na": 5.44}, "method": "Learned potentials made this structure. NEP89 quenched the two films, and PET-MAD relaxed them, and then, with every mass set to 25 u, melted the middle of the stack at 5000 K, held it at 3200 K for 4.5 ps, cooled it to 1400 K in 9 ps and then to 100 K, and relaxed it. r²SCAN at 500 eV (PAW, Γ point, dipole correction) then relaxed it for up to 12 steps, towards 0.12 eV/Å. Atoms tagged 0 stayed where the potentials put them, and those tagged 2 moved as one body. The undoped stacks' and crystalline oxides' values were calculated beforehand in the DFT code, with the same PAW files. A threshold shift is the vacuum step of a blank, which is the same stack with a layer of HfO₂, less this stack's.", "check_against_measurements": "This method missed its check: for six elements, differences between mean shifts were 0.32 V off, where 0.25 was allowed and predicting no change gives 0.44. That supports a large change's direction, and not its size. The other quantities are unchecked. No measured shift was compared for In. No measured shift was compared for Na.", "limits": "There is no silicon channel, gate metal or fixed charge, and the layer was put at the interface by hand. The potentials have no explicit long-range electrostatics. PET-MAD's energies favour large dipoles more than r²SCAN's do, so it probably exaggerates differences between layers. The slab's free faces can set its gap. The melt's height is fixed by an assumed volume for each oxide, which the added thickness mostly repeats.", "note": "This is one small glass. Its step scatters from glass to glass by 0.6 to 1.2 V, depending on the layer, so only the mean of many is a prediction. A state's shares are as the DFT code divides it among the atoms, and another division would give other shares.", "zero_of_the_shifts": "The blank only adds HfO₂ to HfO₂, which should shift nothing, yet its vacuum step lies 0.26 ± 0.05 V from that of the stack with no layer, for an unknown cause. So the zero of these shifts is unsure by about that much, and those from the blank were mostly more negative than the measured ones.", "threshold_shift_of_all_cells_V": {"mean": -1.382, "standard_error": 0.087, "cells": 126, "mean_from_the_stack_with_no_layer": -1.115}, "r2SCAN": {"vacuum_step_hafnia_less_silica_eV": -1.036, "slab_gap_eV": 3.73, "highest_filled_state_shares": {"Si": 0.0, "O": 0.94, "Hf": 0.02, "Na": 0.03, "In": 0.01}, "lowest_empty_state_shares": {"Si": 0.06, "O": 0.56, "Hf": 0.07, "Na": 0.08, "In": 0.23}, "threshold_shift_V": -0.337, "largest_force_left_eV_per_angstrom": 0.069, "dopants": {"In": {"effective_coordination_number": 4.71, "oxygen_bond_angstrom": 2.153, "share_of_its_oxygens_on_Si": 0.5, "share_of_its_oxygens_on_Hf": 0.6}, "Na": {"effective_coordination_number": 4.09, "oxygen_bond_angstrom": 2.406, "share_of_its_oxygens_on_Si": 0.58, "share_of_its_oxygens_on_Hf": 0.58}}, "Si_O_Si_bridges": 41, "oxygens_on_one_Si": 14, "O_O_bonds": 0}, "structure_from_the_learned_potentials": {"cell_angstrom": [10.5, 10.5, 28.0], "elements": "Si Si Si O Si O Si O O O O Si Si Si Si O O Si O Si Si O O Si O Si O O Si O O Si O Si O Si Si O Si Si Si O O O O O O O O Si O O O O Si O O O O O O O O O O O O O O O O O O Hf Hf O O O O O O O O O Hf O O O O O O O O Hf O O O Hf O Hf O O Hf O Hf Hf Hf O O O Hf O O Hf Hf O O Hf O O Hf Hf O O O Hf Hf O O Hf Hf O Hf O O O O Hf Hf O O Hf O O O O Na Na Na Na O In In O Na O Na O", "tags": "10111100011101110101110110100110100001000111000001010100100100000101011121111211211122212221211122121122112222222211222211212111121121211212122111111111111111", "positions_angstrom": [[3.833, 5.831, 10.916], [4.583, 10.281, 5.997], [5.821, 7.797, 10.86], [0.626, 1.033, 10.763], [1.244, 0.964, 17.146], [8.428, 4.022, 9.91], [7.96, 3.932, 8.383], [3.571, 0.845, 5.239], [2.392, 4.998, 7.501], [2.019, 3.238, 13.272], [5.983, 6.93, 9.52], [8.663, 6.981, 11.887], [2.43, 1.911, 5.756], [5.148, 0.154, 14.673], [4.425, 3.021, 10.363], [2.899, 0.498, 9.594], [4.439, 0.126, 7.6], [1.942, 3.893, 11.807], [9.932, 1.533, 7.255], [9.36, 4.056, 11.224], [9.562, 1.09, 11.199], [4.624, 7.025, 11.693], [4.771, 2.489, 8.778], [1.599, 10.301, 10.348], [4.863, 4.574, 10.596], [3.667, 1.329, 8.402], [3.206, 6.392, 9.542], [2.744, 3.464, 5.328], [8.448, 7.494, 6.554], [9.246, 7.583, 13.246], [3.841, 1.12, 14.404], [3.612, 7.319, 6.284], [2.664, 5.363, 11.927], [7.721, 10.218, 5.816], [0.664, 5.128, 5.635], [2.115, 6.365, 8.333], [6.062, 6.389, 8.023], [9.134, 2.563, 11.854], [2.249, 4.91, 5.876], [8.604, 1.15, 8.109], [9.87, 1.815, 5.652], [2.802, 3.076, 10.661], [0.712, 9.167, 9.525], [9.371, 7.543, 10.532], [9.361, 3.34, 5.314], [0.924, 1.578, 5.187], [7.606, 2.42, 7.924], [9.434, 7.773, 7.832], [8.337, 8.736, 5.513], [10.279, 7.82, 9.222], [4.711, 6.505, 7.162], [5.073, 1.899, 11.311], [7.852, 10.403, 7.428], [9.092, 0.002, 12.231], [9.651, 4.77, 6.058], [9.295, 4.494, 7.63], [0.705, 6.507, 9.062], [6.132, 10.405, 5.47], [3.072, 6.178, 5.228], [8.785, 5.341, 12.036], [4.128, 8.732, 5.698], [7.008, 7.414, 7.248], [8.808, 6.131, 5.723], [6.715, 4.896, 8.012], [2.352, 7.602, 7.294], [5.484, 9.328, 10.634], [8.712, 0.802, 5.072], [2.308, 9.732, 11.699], [2.51, 1.845, 7.383], [8.785, 0.926, 9.715], [7.115, 7.501, 11.814], [0.47, 4.176, 11.158], [8.582, 1.67, 22.854], [0.652, 8.544, 17.404], [8.818, 0.021, 18.814], [6.704, 6.595, 17.877], [2.109, 8.647, 18.963], [8.551, 3.421, 20.9], [9.85, 8.704, 19.226], [10.356, 5.498, 15.396], [0.897, 8.656, 22.928], [6.564, 3.641, 17.626], [9.679, 1.793, 19.363], [1.96, 1.434, 18.568], [4.706, 5.158, 21.384], [8.585, 8.662, 22.864], [8.549, 10.41, 20.908], [4.411, 7.003, 16.915], [5.826, 3.412, 21.088], [3.336, 1.663, 22.866], [8.554, 6.92, 20.899], [4.516, 1.664, 19.286], [0.581, 6.915, 21.099], [3.151, 3.287, 18.776], [6.212, 1.065, 15.546], [1.649, 6.736, 17.419], [3.337, 8.654, 22.854], [7.295, 6.912, 22.481], [5.757, 10.35, 13.186], [9.962, 5.166, 21.386], [4.137, 5.096, 19.178], [7.399, 5.714, 15.148], [7.29, 3.416, 22.48], [3.302, 6.892, 20.906], [8.257, 7.183, 18.846], [3.352, 10.251, 18.754], [9.962, 8.661, 21.397], [3.296, 10.415, 20.91], [3.297, 3.403, 20.901], [3.335, 5.149, 22.86], [9.962, 1.664, 21.393], [0.895, 1.664, 22.923], [0.892, 5.164, 22.918], [7.293, 10.414, 22.488], [5.895, 8.504, 17.034], [9.514, 7.042, 17.318], [0.574, 3.414, 21.102], [2.046, 10.41, 22.498], [6.146, 8.659, 22.912], [0.575, 10.411, 21.114], [8.35, 3.277, 18.7], [3.335, 6.949, 18.665], [6.141, 5.163, 22.91], [7.452, 8.398, 15.704], [8.582, 5.17, 22.851], [0.076, 5.162, 17.342], [5.692, 1.73, 17.403], [1.602, 4.211, 18.135], [0.108, 8.454, 15.488], [2.045, 6.906, 22.491], [8.984, 7.08, 15.225], [4.976, 10.32, 17.561], [4.705, 1.663, 21.39], [10.279, 0.181, 17.358], [6.143, 1.669, 22.913], [9.398, 3.527, 17.11], [4.601, 8.507, 19.232], [4.713, 8.658, 21.388], [3.024, 2.834, 15.015], [5.821, 10.413, 21.104], [2.147, 10.095, 16.924], [2.046, 3.41, 22.489], [5.827, 6.908, 21.09], [9.333, 5.2, 19.158], [7.42, 9.046, 18.427], [4.112, 4.532, 15.171], [5.966, 7.542, 13.92], [0.402, 9.229, 13.276], [6.95, 0.466, 11.213], [2.613, 6.367, 15.313], [7.389, 1.386, 18.438], [5.769, 5.221, 16.403], [4.21, 0.054, 11.793], [4.901, 9.175, 15.286], [7.979, 10.162, 14.198], [1.384, 2.056, 15.978], [8.812, 3.852, 14.896], [3.934, 2.688, 16.977]]}, "structure_after_r2SCAN": {"cell_angstrom": [10.5, 10.5, 28.0], "elements": "Si Si Si O Si O Si O O O O Si Si Si Si O O Si O Si Si O O Si O Si O O Si O O Si O Si O Si Si O Si Si Si O O O O O O O O Si O O O O Si O O O O O O O O O O O O O O O O O O Hf Hf O O O O O O O O O Hf O O O O O O O O Hf O O O Hf O Hf O O Hf O Hf Hf Hf O O O Hf O O Hf Hf O O Hf O O Hf Hf O O O Hf Hf O O Hf Hf O Hf O O O O Hf Hf O O Hf O O O O Na Na Na Na O In In O Na O Na O", "tags": "10111100011101110101110110100110100001000111000001010100100100000101011121111211211122212221211122121122112222222211222211212111121121211212122111111111111111", "positions_angstrom": [[3.802, 5.764, 10.928], [4.583, 10.281, 5.997], [5.734, 7.776, 10.829], [0.614, 1.045, 10.741], [1.087, 0.62, 16.92], [8.404, 3.978, 9.907], [7.96, 3.932, 8.383], [3.571, 0.845, 5.239], [2.392, 4.998, 7.501], [1.913, 3.044, 13.136], [5.941, 6.882, 9.519], [8.602, 6.979, 11.804], [2.43, 1.911, 5.756], [5.11, -0.124, 14.503], [4.427, 2.984, 10.362], [2.88, 0.489, 9.575], [4.439, 0.126, 7.6], [1.898, 3.807, 11.728], [9.932, 1.533, 7.255], [9.348, 4.037, 11.201], [9.554, 1.085, 11.194], [4.578, 6.972, 11.698], [4.771, 2.489, 8.778], [1.57, 10.299, 10.32], [4.859, 4.532, 10.629], [3.667, 1.329, 8.402], [3.187, 6.345, 9.557], [2.744, 3.464, 5.328], [8.448, 7.494, 6.554], [9.159, 7.575, 13.168], [3.796, 0.84, 14.13], [3.612, 7.319, 6.284], [2.641, 5.262, 11.938], [7.721, 10.218, 5.816], [0.664, 5.128, 5.635], [2.115, 6.365, 8.333], [6.062, 6.389, 8.023], [9.141, 2.557, 11.868], [2.249, 4.91, 5.876], [8.604, 1.15, 8.109], [9.87, 1.815, 5.652], [2.792, 3.05, 10.579], [0.678, 9.19, 9.471], [9.327, 7.553, 10.477], [9.361, 3.34, 5.314], [0.924, 1.578, 5.187], [7.606, 2.42, 7.924], [9.434, 7.773, 7.832], [8.337, 8.736, 5.513], [10.277, 7.83, 9.206], [4.711, 6.505, 7.162], [5.049, 1.844, 11.301], [7.852, 10.403, 7.428], [9.089, -0.034, 12.191], [9.651, 4.77, 6.058], [9.295, 4.494, 7.63], [0.707, 6.519, 9.062], [6.132, 10.405, 5.47], [3.072, 6.178, 5.228], [8.767, 5.347, 11.965], [4.128, 8.732, 5.698], [7.008, 7.414, 7.248], [8.808, 6.131, 5.723], [6.715, 4.896, 8.012], [2.352, 7.602, 7.294], [5.345, 9.278, 10.535], [8.712, 0.802, 5.072], [2.247, 9.68, 11.654], [2.51, 1.845, 7.383], [8.776, 0.926, 9.711], [7.057, 7.494, 11.746], [0.45, 4.154, 11.064], [8.381, 1.332, 22.636], [0.505, 8.197, 17.249], [8.652, -0.311, 18.599], [6.535, 6.252, 17.678], [1.959, 8.314, 18.774], [8.351, 3.083, 20.681], [9.68, 8.371, 19.019], [10.2, 5.202, 15.163], [0.696, 8.318, 22.709], [6.412, 3.322, 17.439], [9.52, 1.454, 19.144], [1.786, 1.106, 18.345], [4.505, 4.82, 21.166], [8.384, 8.324, 22.645], [8.348, 10.071, 20.689], [4.249, 6.706, 16.687], [5.625, 3.074, 20.869], [3.135, 1.325, 22.648], [8.354, 6.582, 20.68], [4.334, 1.337, 19.074], [0.381, 6.577, 20.88], [2.964, 2.953, 18.553], [6.115, 0.787, 15.424], [1.491, 6.386, 17.235], [3.137, 8.315, 22.636], [7.095, 6.573, 22.262], [5.793, 10.126, 13.053], [9.761, 4.828, 21.167], [3.949, 4.757, 18.956], [7.262, 5.442, 14.909], [7.09, 3.078, 22.262], [3.102, 6.554, 20.688], [8.089, 6.849, 18.632], [3.186, 9.923, 18.539], [9.761, 8.323, 21.179], [3.096, 10.077, 20.691], [3.096, 3.065, 20.682], [3.135, 4.811, 22.642], [9.762, 1.326, 21.174], [0.694, 1.326, 22.704], [0.692, 4.826, 22.7], [7.092, 10.075, 22.27], [5.734, 8.196, 16.852], [9.361, 6.703, 17.117], [0.373, 3.076, 20.883], [1.846, 10.072, 22.279], [5.946, 8.321, 22.693], [0.374, 10.073, 20.896], [8.209, 2.945, 18.479], [3.183, 6.613, 18.441], [5.94, 4.824, 22.691], [7.324, 8.111, 15.561], [8.382, 4.832, 22.633], [-0.088, 4.819, 17.091], [5.54, 1.418, 17.257], [1.466, 3.834, 17.77], [0.007, 8.145, 15.344], [1.844, 6.568, 22.273], [8.857, 6.81, 15.051], [4.821, 10.002, 17.372], [4.504, 1.325, 21.172], [10.122, -0.146, 17.144], [5.942, 1.331, 22.695], [9.223, 3.195, 16.864], [4.438, 8.171, 19.012], [4.513, 8.319, 21.169], [2.923, 2.52, 14.834], [5.62, 10.075, 20.885], [2.001, 9.752, 16.731], [1.845, 3.072, 22.27], [5.627, 6.57, 20.871], [9.192, 4.855, 18.937], [7.251, 8.703, 18.249], [4.009, 4.202, 14.994], [5.833, 7.239, 13.789], [0.411, 9.156, 13.279], [6.931, 0.307, 11.148], [2.485, 6.067, 15.084], [7.23, 1.058, 18.265], [5.662, 4.907, 16.191], [4.147, 0.015, 11.787], [4.796, 8.905, 15.086], [7.953, 9.845, 14.06], [1.263, 1.672, 15.721], [8.666, 3.555, 14.617], [3.78, 2.35, 16.771]]}, "run_times": ["melt and quench of 2 cells with the learned potential PET-MAD, 64 runs (158 atoms): 2,750 to 7,012 s each on 4 vCPUs (AMD EPYC, Intel Xeon).", "r²SCAN relaxation, 126 runs (158 atoms): 117 to 786 s each on 16 vCPUs (AMD EPYC, Intel Xeon).", "HSE06 single point, 4 runs (158 atoms): 365 to 646 s each on 16 vCPUs (AMD EPYC)."]}